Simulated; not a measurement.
{"material": "amorphous SiO₂/largely crystalline HfO₂ with an oxide layer of 50% Ge and 50% V, at 3.6×10¹⁴ cations/cm²", "family": "thinner and thicker dipole layers between amorphous silica and largely crystalline hafnia", "design": {"dopant": "V", "codopant": "Ge", "share": 50, "cations": 4}, "added_cations_1e14_per_cm2": {"Ge": 1.81, "V": 1.81}, "method": "Learned potentials made this structure. NEP89 quenched the two films, and PET-MAD relaxed them, and then, with every mass set to 25 u, melted the middle of the stack at 5000 K, held it at 3200 K for 4.5 ps, cooled it to 1400 K in 9 ps and then to 100 K, and relaxed it. r²SCAN at 500 eV (PAW, Γ point, dipole correction) then relaxed it for up to 12 steps, towards 0.12 eV/Å. Atoms tagged 0 stayed where the potentials put them, and those tagged 2 moved as one body. The undoped stacks' and crystalline oxides' values were calculated beforehand in the DFT code, with the same PAW files. A threshold shift is the vacuum step of a blank, which is the same stack with a layer of HfO₂, less this stack's. The blank's layer has as many cations as this one. What HSE06 adds to the blank is taken from a blank with eight. No cell was tested for whether bonds still join the silica to the hafnia.", "check_against_measurements": "At this dose the method failed its check. With La, Al and Y, mean shifts from the blank were 0.165 V off, where predicting no shift gives 0.166, though the three came out in the measured order. From the stack with no layer, which wasn't the check's zero, they were 0.05 V off. The measured values were interpolated or scaled from other doses, and the other elements and quantities are unchecked at this one. No measured shift was compared for Ge. No measured shift was compared for V.", "limits": "There is no silicon channel, gate metal or fixed charge, and the layer was put at the interface by hand. The potentials have no explicit long-range electrostatics. PET-MAD's energies favour large dipoles more than r²SCAN's do, so it probably exaggerates differences between layers. The slab's free faces can set its gap. The melt's height is fixed by an assumed volume for each oxide, which the added thickness mostly repeats.", "note": "This is one small glass. Its step scatters from glass to glass by 0.6 to 1.2 V, depending on the layer, so only the mean of many is a prediction. A state's shares are as the DFT code divides it among the atoms, and another division would give other shares.", "zero_of_the_shifts": "The blank only adds HfO₂ to HfO₂, which should shift nothing, yet its vacuum step lies 0.21 ± 0.05 V from that of the stack with no layer, for an unknown cause. So the zero of these shifts is unsure by about that much, and those from the blank were mostly more negative than the measured ones. This layer's mean shift is negative from the blank and positive from the stack with no layer, so the calculation doesn't show which way it moves a threshold.", "threshold_shift_of_all_cells_V": {"mean": -0.14, "standard_error": 0.072, "cells": 121, "mean_from_the_stack_with_no_layer": 0.063}, "r2SCAN": {"vacuum_step_hafnia_less_silica_eV": -0.771, "slab_gap_eV": 1.855, "highest_filled_state_shares": {"Si": 0.0, "O": 0.95, "Hf": 0.05, "Ge": 0.0, "V": 0.0}, "lowest_empty_state_shares": {"Si": 0.0, "O": 0.29, "Hf": 0.02, "Ge": 0.01, "V": 0.67}, "threshold_shift_V": 0.083, "largest_force_left_eV_per_angstrom": 0.062, "dopants": {"Ge": {"effective_coordination_number": 4.14, "oxygen_bond_angstrom": 1.776, "share_of_its_oxygens_on_Si": 0.11, "share_of_its_oxygens_on_Hf": 0.89}, "V": {"effective_coordination_number": 3.86, "oxygen_bond_angstrom": 1.7, "share_of_its_oxygens_on_Si": 0.25, "share_of_its_oxygens_on_Hf": 0.75}}, "Si_O_Si_bridges": 42, "oxygens_on_one_Si": 12, "O_O_bonds": 0}, "structure_from_the_learned_potentials": {"cell_angstrom": [10.5, 10.5, 28.0], "elements": "Si O O O O O O O O O Si O Si O O Si Si Si O O O O Si O O O O O Si O O Si O O O Si Si O O O O O O O O Si O Si O O Si Si Si O Si Si Si Si O O Si O O Si O O O Si O O Si O O O Hf Hf Hf O O Hf Hf O O O O Hf O O O Hf O O Hf O O O Hf O O Hf Hf Hf O Hf O O O O Hf O Hf O O O Hf Hf O O O O Hf O Hf O Hf O O O O Hf O O O O O O O Hf O O O O Hf Hf O O Ge O V O V O O O O Ge O", "tags": "1011111110001011000010010010010011111100010010001011111110001100110001112112111111112222111212121212212112212222211121222121221212221121112112221111111111111", "positions_angstrom": [[9.264, 6.0, 10.962], [1.604, 3.578, 8.662], [9.076, 1.48, 9.787], [2.392, 3.704, 10.983], [8.4, 5.782, 14.851], [8.02, 9.714, 9.89], [7.592, 0.906, 12.05], [8.227, 5.257, 11.976], [5.605, 10.114, 10.775], [5.848, 6.997, 9.024], [1.526, 3.075, 7.128], [8.261, 9.441, 5.397], [10.124, 0.86, 10.886], [1.726, 1.472, 7.063], [6.191, 4.591, 13.593], [2.212, 6.972, 10.697], [8.939, 3.014, 6.044], [4.393, 4.19, 7.07], [9.164, 0.213, 7.52], [5.529, 4.785, 6.012], [3.102, 10.051, 10.191], [5.599, 0.946, 6.226], [9.341, 0.075, 5.903], [9.742, 7.317, 11.79], [7.541, 5.536, 7.582], [2.897, 3.779, 6.465], [2.702, 1.249, 14.219], [0.413, 10.182, 5.641], [8.28, 0.438, 8.841], [1.791, 5.912, 9.566], [4.138, 5.215, 8.303], [7.196, 8.347, 6.03], [10.325, 4.802, 10.574], [7.561, 8.801, 12.252], [4.306, 1.86, 10.104], [3.96, 3.218, 10.981], [1.71, 9.638, 9.499], [5.295, 0.79, 13.709], [1.435, 9.415, 7.881], [3.192, 10.084, 5.993], [8.231, 4.339, 5.34], [0.776, 0.36, 9.919], [5.116, 2.912, 7.766], [6.744, 0.899, 8.556], [8.454, 6.592, 9.698], [7.1, 5.345, 6.022], [7.702, 2.66, 7.067], [7.386, 6.855, 8.526], [1.38, 8.285, 10.295], [7.171, 6.848, 5.342], [1.322, 4.435, 9.987], [4.717, 5.923, 9.638], [1.46, 0.895, 15.232], [9.847, 10.074, 11.998], [4.489, 0.233, 9.777], [9.182, 8.631, 12.571], [7.148, 10.058, 11.27], [1.708, 10.411, 6.625], [7.702, 8.119, 7.559], [9.097, 1.572, 5.252], [4.127, 1.91, 13.872], [2.942, 5.068, 13.995], [4.488, 10.1, 8.222], [6.295, 1.896, 7.364], [2.629, 7.742, 14.158], [4.196, 2.818, 12.549], [5.653, 8.899, 6.047], [4.717, 10.113, 6.613], [10.487, 3.394, 6.554], [4.888, 4.55, 10.591], [1.867, 6.264, 13.758], [3.83, 6.985, 10.512], [4.633, 6.002, 22.748], [3.54, 3.545, 17.853], [4.691, 4.909, 14.812], [6.072, 9.505, 21.221], [10.161, 2.365, 17.308], [4.168, 0.931, 18.255], [6.226, 5.851, 19.084], [9.069, 1.437, 13.396], [1.758, 7.748, 18.45], [8.26, 8.594, 17.095], [6.294, 2.863, 18.801], [0.916, 6.038, 19.147], [2.191, 6.004, 22.697], [0.821, 2.504, 21.216], [9.884, 9.503, 22.748], [4.957, 0.754, 20.93], [9.175, 2.768, 18.972], [5.082, 2.557, 17.312], [0.575, 5.99, 14.644], [10.206, 7.754, 20.933], [5.115, 9.673, 17.595], [4.958, 7.753, 20.935], [6.296, 9.402, 19.104], [10.207, 4.254, 20.932], [9.825, 9.267, 16.026], [2.191, 2.504, 22.689], [0.754, 4.309, 17.034], [8.737, 4.252, 22.325], [6.074, 2.503, 21.226], [7.877, 4.124, 18.576], [9.884, 6.003, 22.748], [7.471, 7.651, 18.561], [3.969, 6.55, 16.013], [4.957, 4.252, 20.934], [2.233, 0.751, 20.734], [10.352, 2.001, 11.972], [0.822, 6.004, 21.222], [2.191, 9.507, 22.695], [3.485, 4.251, 22.322], [7.442, 2.506, 22.704], [7.485, 4.249, 20.741], [6.003, 0.796, 16.535], [1.997, 4.362, 18.631], [9.918, 5.665, 16.327], [7.485, 0.759, 20.741], [1.215, 2.413, 19.015], [7.484, 7.753, 20.74], [4.632, 9.503, 22.745], [3.485, 0.752, 22.32], [0.365, 7.574, 16.95], [6.071, 6.002, 21.224], [9.738, 0.472, 17.095], [3.486, 7.752, 22.323], [7.442, 9.507, 22.695], [8.008, 0.144, 14.734], [2.235, 4.255, 20.735], [1.019, 9.527, 19.081], [8.736, 7.753, 22.324], [9.885, 2.502, 22.745], [10.206, 0.753, 20.93], [8.664, 6.024, 18.061], [5.143, 6.923, 13.836], [4.632, 2.501, 22.748], [3.212, 9.096, 17.824], [0.078, 1.658, 14.813], [2.211, 0.61, 18.559], [7.442, 6.004, 22.697], [1.214, 9.834, 15.408], [5.587, 4.729, 16.741], [2.234, 7.753, 20.739], [0.822, 9.504, 21.22], [8.737, 0.753, 22.324], [8.428, 3.217, 13.893], [1.768, 1.481, 16.748], [4.948, 6.051, 17.796], [1.75, 6.461, 12.156], [4.208, 7.784, 14.838], [5.196, 9.228, 15.397], [7.869, 4.781, 13.605], [9.513, 8.579, 14.134], [8.779, 3.8, 16.697], [5.727, 7.606, 17.431], [3.328, 6.151, 18.462], [6.317, 0.122, 14.935], [4.562, 2.864, 15.161]]}, "structure_after_r2SCAN": {"cell_angstrom": [10.5, 10.5, 28.0], "elements": "Si O O O O O O O O O Si O Si O O Si Si Si O O O O Si O O O O O Si O O Si O O O Si Si O O O O O O O O Si O Si O O Si Si Si O Si Si Si Si O O Si O O Si O O O Si O O Si O O O Hf Hf Hf O O Hf Hf O O O O Hf O O O Hf O O Hf O O O Hf O O Hf Hf Hf O Hf O O O O Hf O Hf O O O Hf Hf O O O O Hf O Hf O Hf O O O O Hf O O O O O O O Hf O O O O Hf Hf O O Ge O V O V O O O O Ge O", "tags": "1011111110001011000010010010010011111100010010001011111110001100110001112112111111112222111212121212212112212222211121222121221212221121112112221111111111111", "positions_angstrom": [[9.268, 6.017, 10.95], [1.604, 3.578, 8.662], [9.078, 1.49, 9.761], [2.41, 3.759, 10.952], [8.324, 5.837, 14.82], [8.019, 9.711, 9.875], [7.601, 0.932, 11.997], [8.235, 5.266, 11.959], [5.6, 10.12, 10.77], [5.848, 6.997, 9.024], [1.526, 3.075, 7.128], [8.261, 9.441, 5.397], [10.134, 0.877, 10.855], [1.726, 1.472, 7.063], [6.178, 4.575, 13.551], [2.197, 6.979, 10.65], [8.939, 3.014, 6.044], [4.393, 4.19, 7.07], [9.164, 0.213, 7.52], [5.529, 4.785, 6.012], [3.101, 10.062, 10.192], [5.599, 0.946, 6.226], [9.341, 0.075, 5.903], [9.739, 7.341, 11.765], [7.541, 5.536, 7.582], [2.897, 3.779, 6.465], [2.727, 1.197, 14.172], [0.413, 10.182, 5.641], [8.28, 0.438, 8.841], [1.764, 5.942, 9.5], [4.138, 5.215, 8.303], [7.196, 8.347, 6.03], [10.328, 4.823, 10.554], [7.568, 8.828, 12.236], [4.301, 1.871, 10.087], [3.965, 3.239, 10.952], [1.713, 9.654, 9.493], [5.324, 0.839, 13.628], [1.435, 9.415, 7.881], [3.192, 10.084, 5.993], [8.231, 4.339, 5.34], [0.791, 0.392, 9.888], [5.116, 2.912, 7.766], [6.744, 0.899, 8.556], [8.46, 6.601, 9.685], [7.1, 5.345, 6.022], [7.702, 2.66, 7.067], [7.386, 6.855, 8.526], [1.374, 8.306, 10.291], [7.171, 6.848, 5.342], [1.323, 4.467, 9.962], [4.722, 5.923, 9.631], [1.48, 0.88, 15.189], [9.86, 10.09, 11.945], [4.486, 0.243, 9.773], [9.193, 8.665, 12.537], [7.147, 10.074, 11.249], [1.708, 10.411, 6.625], [7.702, 8.119, 7.559], [9.097, 1.572, 5.252], [4.124, 1.914, 13.824], [2.869, 5.064, 13.968], [4.488, 10.1, 8.222], [6.295, 1.896, 7.364], [2.568, 7.747, 14.062], [4.167, 2.847, 12.522], [5.653, 8.899, 6.047], [4.717, 10.113, 6.613], [10.487, 3.394, 6.554], [4.913, 4.555, 10.576], [1.809, 6.261, 13.693], [3.812, 6.978, 10.484], [4.615, 6.049, 22.654], [3.543, 3.593, 17.787], [4.643, 4.92, 14.731], [6.054, 9.552, 21.128], [10.146, 2.421, 17.267], [4.153, 0.962, 18.162], [6.199, 5.893, 18.989], [9.064, 1.485, 13.349], [1.739, 7.792, 18.373], [8.232, 8.642, 17.01], [6.281, 2.905, 18.703], [0.904, 6.081, 19.058], [2.173, 6.051, 22.603], [0.803, 2.551, 21.122], [9.865, 9.551, 22.654], [4.939, 0.802, 20.836], [9.16, 2.815, 18.918], [5.057, 2.57, 17.237], [0.502, 6.011, 14.561], [10.188, 7.801, 20.84], [5.09, 9.696, 17.494], [4.94, 7.8, 20.841], [6.257, 9.44, 19.009], [10.189, 4.302, 20.838], [9.82, 9.319, 15.98], [2.173, 2.552, 22.596], [0.738, 4.358, 16.95], [8.719, 4.3, 22.231], [6.056, 2.551, 21.132], [7.86, 4.168, 18.51], [9.865, 6.05, 22.654], [7.442, 7.698, 18.474], [3.966, 6.593, 15.889], [4.939, 4.3, 20.84], [2.215, 0.799, 20.64], [10.346, 2.034, 11.926], [0.804, 6.052, 21.128], [2.173, 9.555, 22.601], [3.467, 4.299, 22.228], [7.424, 2.554, 22.61], [7.467, 4.296, 20.647], [5.982, 0.808, 16.433], [1.987, 4.406, 18.543], [9.891, 5.71, 16.282], [7.467, 0.806, 20.647], [1.201, 2.46, 18.926], [7.466, 7.801, 20.646], [4.614, 9.55, 22.652], [3.467, 0.799, 22.226], [0.322, 7.605, 16.887], [6.053, 6.05, 21.13], [9.739, 0.528, 17.036], [3.468, 7.799, 22.229], [7.424, 9.554, 22.601], [8.009, 0.173, 14.672], [2.217, 4.302, 20.642], [0.994, 9.568, 18.988], [8.718, 7.8, 22.23], [9.867, 2.55, 22.651], [10.188, 0.8, 20.836], [8.644, 6.07, 18.001], [5.061, 6.902, 13.662], [4.614, 2.548, 22.654], [3.198, 9.136, 17.761], [0.095, 1.581, 14.696], [2.197, 0.643, 18.475], [7.424, 6.052, 22.603], [1.262, 9.823, 15.449], [5.562, 4.768, 16.634], [2.216, 7.8, 20.646], [0.804, 9.551, 21.126], [8.719, 0.8, 22.23], [8.456, 3.264, 13.897], [1.761, 1.552, 16.669], [4.935, 6.085, 17.693], [1.718, 6.424, 12.085], [4.174, 7.798, 14.686], [5.18, 9.226, 15.262], [7.846, 4.808, 13.584], [9.538, 8.623, 14.092], [8.754, 3.835, 16.636], [5.71, 7.642, 17.329], [3.308, 6.194, 18.344], [6.313, 0.116, 14.847], [4.525, 2.879, 15.107]]}, "run_times": ["melt and quench of 2 cells with the learned potential PET-MAD, 64 runs (157 atoms): 1,964 to 4,456 s each on 4 vCPUs (AMD EPYC, Intel Xeon).", "r²SCAN relaxation, 128 runs (157 atoms): 90 to 927 s each on 16 vCPUs (AMD EPYC, Intel Xeon).", "HSE06 single point, 4 runs (157 atoms): 409 to 701 s each on 16 vCPUs (AMD EPYC)."]}